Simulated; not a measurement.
{"material": "amorphous SiO₂/largely crystalline HfO₂ with an oxide layer of 50% Nb and 50% P", "family": "dipole layers between amorphous silica and largely crystalline hafnia", "design": {"dopant": "P", "codopant": "Nb", "share": 50}, "added_cations_1e14_per_cm2": {"Nb": 3.63, "P": 3.63}, "method": "Learned potentials made this structure. NEP89 quenched the two films, and PET-MAD relaxed them, and then, with every mass set to 25 u, melted the middle of the stack at 5000 K, held it at 3200 K for 4.5 ps, cooled it to 1400 K in 9 ps and then to 100 K, and relaxed it. r²SCAN at 500 eV (PAW, Γ point, dipole correction) then relaxed it for up to 12 steps, towards 0.12 eV/Å. Atoms tagged 0 stayed where the potentials put them, and those tagged 2 moved as one body. The undoped stacks' and crystalline oxides' values were calculated beforehand in the DFT code, with the same PAW files. A threshold shift is the vacuum step of a blank, which is the same stack with a layer of HfO₂, less this stack's. In trials with P alone, no chain of bonds joined the silica to the hafnia in 3 of 16 cells. The shift of such a cell is that of two separate faces with the oxide between them, and not of a bonded gate stack.", "check_against_measurements": "This method missed its check: for six elements, differences between mean shifts were 0.32 V off, where 0.25 was allowed and predicting no change gives 0.44. That supports a large change's direction, and not its size. The other quantities are unchecked. No measured shift was compared for Nb. No measured shift was compared for P.", "limits": "There is no silicon channel, gate metal or fixed charge, and the layer was put at the interface by hand. The potentials have no explicit long-range electrostatics. PET-MAD's energies favour large dipoles more than r²SCAN's do, so it probably exaggerates differences between layers. The slab's free faces can set its gap. The melt's height is fixed by an assumed volume for each oxide, which the added thickness mostly repeats.", "note": "This is one small glass. Its step scatters from glass to glass by 0.6 to 1.2 V, depending on the layer, so only the mean of many is a prediction. A state's shares are as the DFT code divides it among the atoms, and another division would give other shares.", "zero_of_the_shifts": "The blank only adds HfO₂ to HfO₂, which should shift nothing, yet its vacuum step lies 0.26 ± 0.05 V from that of the stack with no layer, for an unknown cause. So the zero of these shifts is unsure by about that much, and those from the blank were mostly more negative than the measured ones.", "threshold_shift_of_all_cells_V": {"mean": -0.368, "standard_error": 0.099, "cells": 125, "mean_from_the_stack_with_no_layer": -0.098}, "r2SCAN": {"vacuum_step_hafnia_less_silica_eV": -1.071, "slab_gap_eV": 3.374, "highest_filled_state_shares": {"O": 0.95, "Si": 0.0, "Hf": 0.03, "P": 0.0, "Nb": 0.02}, "lowest_empty_state_shares": {"O": 0.33, "Si": 0.0, "Hf": 0.05, "P": 0.01, "Nb": 0.62}, "threshold_shift_V": -0.856, "largest_force_left_eV_per_angstrom": 0.073, "dopants": {"Nb": {"effective_coordination_number": 4.93, "oxygen_bond_angstrom": 1.929, "share_of_its_oxygens_on_Si": 0.42, "share_of_its_oxygens_on_Hf": 0.53}, "P": {"effective_coordination_number": 3.92, "oxygen_bond_angstrom": 1.535, "share_of_its_oxygens_on_Si": 0.2, "share_of_its_oxygens_on_Hf": 0.6}}, "Si_O_Si_bridges": 41, "oxygens_on_one_Si": 14, "O_O_bonds": 0}, "structure_from_the_learned_potentials": {"cell_angstrom": [10.5, 10.5, 30.0], "elements": "O O O O Si O O Si Si Si O O Si O O O O Si Si O O O O O Si Si O Si O O O O O Si Si Si O Si Si Si Si O O O O O O Si O O O O O O O O O O Si Si Si O O Si O O Si O O O Si O O O O O Hf O O Hf O O O O Hf O O O O O O O Hf O Hf O Hf O O Hf O O Hf Hf Hf Hf O Hf Hf O O Hf O O Hf O O O O O O Hf Hf O Hf O O O O O Hf Hf Hf O O Hf O Hf O O Hf O O O O O P O O O P O P O O O P O O Nb O O O O O O Nb O Nb Nb O O", "tags": "1011010000011000100100010110010101111111100011011001010111101110100100012111122221221221111122111222111211122112121221212111211212122222122112221111111111111111111111111111", "positions_angstrom": [[2.002, 6.36, 10.479], [8.428, 9.501, 7.378], [1.189, 2.51, 9.61], [10.046, 5.384, 10.208], [6.46, 1.243, 5.901], [8.63, 8.489, 12.279], [7.334, 5.438, 5.618], [0.918, 10.482, 6.416], [5.293, 10.36, 8.146], [8.407, 6.592, 6.077], [3.147, 2.494, 5.984], [0.321, 6.293, 12.46], [7.207, 8.445, 11.34], [2.041, 4.934, 5.955], [6.105, 4.55, 7.868], [6.341, 0.931, 7.494], [5.212, 0.107, 9.719], [0.314, 2.493, 8.228], [7.405, 8.448, 8.073], [1.971, 6.943, 14.165], [0.814, 1.424, 7.138], [8.409, 8.034, 5.246], [5.873, 8.886, 7.685], [4.867, 5.256, 10.081], [0.693, 5.272, 6.822], [5.157, 0.12, 12.579], [5.523, 1.543, 11.89], [3.574, 0.929, 6.03], [9.287, 2.164, 8.621], [5.263, 2.718, 9.57], [3.861, 0.274, 7.505], [3.765, 10.124, 11.963], [2.281, 0.068, 5.517], [0.565, 9.415, 9.191], [0.645, 7.379, 15.021], [10.11, 4.996, 11.83], [3.966, 6.572, 12.218], [0.665, 6.423, 9.576], [9.018, 1.232, 9.906], [5.278, 5.892, 11.524], [5.405, 10.483, 15.663], [7.872, 6.982, 7.569], [10.147, 10.115, 5.467], [5.003, 0.852, 5.231], [6.32, 9.57, 12.123], [0.097, 7.943, 9.642], [0.218, 3.897, 7.487], [5.892, 1.466, 10.326], [3.001, 4.964, 16.172], [9.927, 5.966, 6.051], [1.153, 6.205, 8.05], [9.452, 0.222, 13.304], [7.592, 0.254, 5.241], [5.706, 2.088, 19.397], [3.555, 4.084, 7.995], [7.456, 1.187, 10.167], [1.924, 9.981, 9.902], [5.937, 4.732, 12.433], [0.734, 2.356, 11.188], [6.264, 4.364, 6.236], [2.246, 10.24, 11.47], [9.822, 10.352, 9.651], [6.442, 7.036, 11.443], [4.898, 4.13, 8.909], [9.677, 1.926, 11.2], [6.743, 2.852, 5.787], [3.355, 4.049, 6.369], [0.714, 3.768, 11.971], [0.94, 9.397, 7.619], [4.732, 4.597, 5.681], [8.635, 9.6, 5.768], [7.51, 8.612, 9.737], [4.542, 9.544, 22.953], [8.776, 9.834, 19.1], [0.614, 2.86, 18.796], [6.03, 4.227, 20.743], [9.839, 4.446, 19.422], [7.311, 0.797, 24.713], [2.013, 9.542, 22.747], [0.771, 2.544, 24.335], [7.31, 7.8, 24.725], [7.566, 2.478, 14.056], [7.31, 4.293, 24.719], [4.867, 4.298, 24.762], [8.41, 0.94, 15.032], [4.867, 7.792, 24.764], [4.546, 2.546, 22.948], [8.502, 4.352, 21.104], [8.377, 7.724, 21.09], [8.039, 0.786, 21.158], [3.353, 4.177, 21.122], [1.35, 7.537, 16.464], [6.016, 2.544, 24.342], [9.789, 9.543, 22.956], [4.565, 4.011, 19.315], [5.133, 6.084, 19.46], [7.299, 2.625, 20.63], [4.869, 0.796, 24.764], [7.262, 6.053, 22.764], [6.014, 9.544, 24.345], [10.272, 4.962, 17.372], [0.534, 6.113, 19.393], [9.952, 1.324, 18.397], [0.766, 6.044, 24.338], [1.861, 2.567, 20.504], [1.853, 9.786, 20.68], [3.089, 7.841, 21.118], [3.428, 7.794, 23.233], [6.01, 6.045, 24.345], [3.274, 2.214, 18.956], [2.664, 4.667, 18.903], [8.675, 7.796, 23.246], [3.188, 9.705, 19.142], [7.26, 9.546, 22.76], [7.037, 6.044, 20.573], [4.545, 6.046, 22.945], [10.123, 4.298, 24.766], [3.164, 0.856, 21.131], [2.064, 7.797, 24.711], [9.516, 7.786, 17.831], [9.791, 6.048, 22.952], [2.085, 5.835, 20.569], [7.371, 9.415, 20.654], [0.664, 0.861, 20.312], [3.431, 4.295, 23.23], [5.676, 9.929, 19.557], [8.57, 2.644, 19.092], [2.017, 2.547, 22.747], [2.827, 7.06, 18.854], [2.064, 4.291, 24.704], [8.705, 6.138, 16.81], [3.433, 0.794, 23.23], [8.679, 4.296, 23.245], [10.124, 0.796, 24.764], [9.793, 2.548, 22.952], [0.769, 9.542, 24.337], [0.742, 4.215, 20.964], [8.681, 0.796, 23.242], [2.064, 0.792, 24.701], [1.653, 8.867, 12.13], [1.64, 5.879, 17.544], [2.015, 6.051, 22.751], [10.122, 7.792, 24.769], [7.266, 2.55, 22.758], [1.664, 1.204, 11.873], [5.0, 0.412, 14.157], [9.173, 9.238, 13.567], [4.432, 0.46, 16.896], [4.893, 8.163, 17.668], [4.926, 6.446, 15.806], [5.618, 7.679, 16.434], [0.294, 10.002, 17.797], [10.017, 8.964, 18.616], [8.142, 9.306, 14.692], [5.392, 8.833, 15.434], [6.807, 0.579, 16.106], [4.518, 4.862, 16.04], [0.368, 8.638, 19.862], [10.495, 8.639, 14.111], [2.106, 7.055, 12.286], [7.054, 7.421, 16.726], [5.916, 7.851, 20.82], [8.708, 4.678, 12.608], [7.644, 5.05, 15.375], [5.124, 4.162, 14.86], [9.837, 6.486, 15.214], [7.194, 4.249, 13.803], [8.101, 5.621, 18.868], [4.406, 7.912, 19.538], [4.396, 0.695, 18.783], [5.124, 4.373, 17.361], [9.527, 1.539, 16.474]]}, "structure_after_r2SCAN": {"cell_angstrom": [10.5, 10.5, 30.0], "elements": "O O O O Si O O Si Si Si O O Si O O O O Si Si O O O O O Si Si O Si O O O O O Si Si Si O Si Si Si Si O O O O O O Si O O O O O O O O O O Si Si Si O O Si O O Si O O O Si O O O O O Hf O O Hf O O O O Hf O O O O O O O Hf O Hf O Hf O O Hf O O Hf Hf Hf Hf O Hf Hf O O Hf O O Hf O O O O O O Hf Hf O Hf O O O O O Hf Hf Hf O O Hf O Hf O O Hf O O O O O P O O O P O P O O O P O O Nb O O O O O O Nb O Nb Nb O O", "tags": "1011010000011000100100010110010101111111100011011001010111101110100100012111122221221221111122111222111211122112121221212111211212122222122112221111111111111111111111111111", "positions_angstrom": [[2.039, 6.408, 10.452], [8.428, 9.501, 7.378], [1.224, 2.443, 9.584], [10.131, 5.278, 10.183], [6.46, 1.243, 5.901], [8.724, 8.247, 12.198], [7.334, 5.438, 5.618], [0.918, 10.482, 6.416], [5.293, 10.36, 8.146], [8.407, 6.592, 6.077], [3.147, 2.494, 5.984], [0.399, 6.17, 12.424], [7.284, 8.32, 11.308], [2.041, 4.934, 5.955], [6.105, 4.55, 7.868], [6.341, 0.931, 7.494], [5.242, 0.109, 9.712], [0.314, 2.493, 8.228], [7.405, 8.448, 8.073], [2.064, 6.637, 14.131], [0.814, 1.424, 7.138], [8.409, 8.034, 5.246], [5.873, 8.886, 7.685], [4.852, 5.272, 10.047], [0.693, 5.272, 6.822], [5.189, -0.061, 12.521], [5.501, 1.42, 11.92], [3.574, 0.929, 6.03], [9.287, 2.164, 8.621], [5.249, 2.733, 9.628], [3.861, 0.274, 7.505], [3.829, 9.938, 11.836], [2.281, 0.068, 5.517], [0.52, 9.36, 9.182], [0.685, 6.934, 14.97], [10.203, 4.865, 11.798], [4.058, 6.504, 12.22], [0.676, 6.398, 9.579], [9.027, 1.215, 9.903], [5.343, 5.804, 11.499], [5.443, 10.032, 15.567], [7.872, 6.982, 7.569], [10.147, 10.115, 5.467], [5.003, 0.852, 5.231], [6.42, 9.461, 12.083], [0.029, 7.888, 9.619], [0.218, 3.897, 7.487], [5.891, 1.462, 10.354], [3.064, 4.446, 15.944], [9.927, 5.966, 6.051], [1.153, 6.205, 8.05], [9.637, -0.118, 13.289], [7.592, 0.254, 5.241], [5.736, 1.495, 19.217], [3.555, 4.084, 7.995], [7.469, 1.242, 10.212], [1.882, 9.841, 9.934], [6.005, 4.586, 12.321], [0.82, 2.249, 11.169], [6.264, 4.364, 6.236], [2.278, 10.106, 11.476], [9.785, 10.316, 9.61], [6.521, 6.917, 11.4], [4.898, 4.13, 8.909], [9.759, 1.823, 11.205], [6.743, 2.852, 5.787], [3.355, 4.049, 6.369], [0.831, 3.663, 11.944], [0.94, 9.397, 7.619], [4.732, 4.597, 5.681], [8.635, 9.6, 5.768], [7.534, 8.576, 9.718], [4.567, 8.893, 22.772], [8.801, 9.246, 18.929], [0.656, 2.25, 18.647], [6.065, 3.607, 20.549], [9.879, 3.825, 19.261], [7.336, 0.147, 24.531], [2.038, 8.891, 22.565], [0.796, 1.893, 24.154], [7.335, 7.149, 24.543], [7.635, 2.092, 13.775], [7.335, 3.642, 24.538], [4.892, 3.647, 24.58], [8.428, 0.614, 14.897], [4.892, 7.141, 24.582], [4.571, 1.895, 22.766], [8.531, 3.719, 20.923], [8.41, 7.087, 20.903], [8.081, 0.153, 20.984], [3.393, 3.54, 20.926], [1.367, 7.0, 16.432], [6.041, 1.894, 24.16], [9.814, 8.893, 22.774], [4.609, 3.389, 19.106], [5.176, 5.457, 19.272], [7.322, 1.991, 20.45], [4.894, 0.146, 24.582], [7.287, 5.402, 22.582], [6.039, 8.893, 24.163], [10.311, 4.331, 17.202], [0.583, 5.494, 19.213], [9.988, 0.731, 18.235], [0.79, 5.394, 24.156], [1.894, 1.942, 20.336], [1.891, 9.131, 20.498], [3.113, 7.179, 20.938], [3.453, 7.144, 23.051], [6.035, 5.394, 24.163], [3.307, 1.631, 18.809], [2.706, 4.06, 18.699], [8.7, 7.145, 23.065], [3.217, 9.029, 18.966], [7.285, 8.895, 22.578], [7.062, 5.418, 20.397], [4.57, 5.396, 22.763], [10.148, 3.647, 24.585], [3.242, 0.196, 20.918], [2.089, 7.147, 24.529], [9.509, 7.2, 17.683], [9.816, 5.397, 22.77], [2.131, 5.2, 20.381], [7.407, 8.788, 20.49], [0.723, 0.225, 20.149], [3.456, 3.645, 23.048], [5.717, 9.383, 19.465], [8.602, 2.028, 18.926], [2.042, 1.896, 22.565], [2.892, 6.434, 18.642], [2.089, 3.641, 24.522], [8.766, 5.555, 16.674], [3.458, 0.144, 23.049], [8.704, 3.646, 23.063], [10.149, 0.145, 24.583], [9.818, 1.897, 22.771], [0.794, 8.891, 24.155], [0.783, 3.595, 20.796], [8.706, 0.145, 23.06], [2.089, 0.142, 24.519], [1.696, 8.786, 12.242], [1.671, 5.249, 17.348], [2.039, 5.4, 22.57], [10.147, 7.142, 24.587], [7.291, 1.9, 22.576], [1.759, 1.104, 11.85], [4.965, 0.048, 14.111], [9.266, 8.917, 13.526], [4.467, -0.128, 16.828], [5.124, 7.605, 17.555], [4.974, 5.965, 15.642], [5.73, 7.184, 16.231], [0.298, 9.409, 17.597], [10.033, 8.382, 18.436], [8.163, 9.004, 14.571], [5.454, 8.378, 15.287], [6.826, 0.206, 15.966], [4.584, 4.364, 15.834], [0.399, 8.034, 19.663], [10.498, 8.232, 14.151], [2.197, 6.965, 12.287], [7.182, 6.905, 16.39], [5.942, 7.228, 20.644], [8.795, 4.458, 12.52], [7.708, 4.512, 15.242], [5.2, 3.699, 14.641], [9.937, 5.948, 15.096], [7.26, 3.88, 13.61], [8.136, 5.02, 18.683], [4.435, 7.262, 19.345], [4.401, 0.074, 18.719], [5.166, 3.83, 17.148], [9.582, 1.089, 16.341]]}, "run_times": ["melt and quench of 2 cells with the learned potential PET-MAD, 64 runs (172 atoms): 2,159 to 6,848 s each on 4 vCPUs (AMD EPYC, Intel Xeon).", "r²SCAN relaxation, 127 runs (172 atoms): 137 to 785 s each on 16 vCPUs (AMD EPYC, Intel Xeon).", "HSE06 single point, 4 runs (172 atoms): 536 to 922 s each on 16 vCPUs (AMD EPYC, Intel Xeon)."]}